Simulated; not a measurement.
{"formula": "CsKCrO4", "space_group": "P2_1/m", "property": "relaxed structure and formation energy", "method": {"name": "r²SCAN", "program": "dft", "known_error": "On oxides and halides in our tests, it missed measured formation enthalpies by 0.07 eV per atom and volumes by 1% on average. Its competing phases and elements may have used any of our builds. Put on one zero, their energies agreed within 0.13 meV per atom in nine of ten, but about one magnetic run in fifty ended in another state."}, "notes": ["A learned potential took the relaxation's first steps, and DFT finished it. No distortion of lower symmetry was looked for, except any that an order of spins or orbitals brings, so the crystal may be unstable against one.", "The hull is built from a list of measured and predicted phases of these elements, in the same method. Most of those were relaxed by a learned potential and then loosely by DFT, which in a few left the potential's cell as it was.", "In our tests the cohesive energies of 22 transition metals missed by 0.4 eV per atom on average, and a compound carries its elements' errors in proportion.", "A label such as O1 counts that element's sites, in the structure's order.", "The formation energy is relative to bcc Cs, bcc K, antiferromagnetic bcc Cr and O₂ molecules.", "Our list of phases has no other structure of this formula, so none was compared.", "In a chromate or an alkali metal's vanadate, the gap in r²SCAN can be too wide, as four were by 15 to 23% in our tests."], "structure": {"cell": {"a": 5.504, "b": 6.027, "c": 8.331, "beta": 104.62}, "sites": [["Cs", "2e", 0.189, 0.25, 0.1153], ["K", "2e", 0.7927, 0.25, 0.4822], ["Cr", "2e", 0.3903, 0.25, 0.72], ["O", "2e", 0.3072, 0.25, 0.5141], ["O", "2e", 0.6975, 0.25, 0.7829], ["O", "4f", 0.2773, 0.0268, 0.7868]], "relaxed_in": "r²SCAN", "before_relaxation": {"source": "a calculated one from the Alexandria database", "space_group": "P2_1/m", "cell": {"a": 5.598, "b": 6.1, "c": 8.573, "beta": 101.84}, "sites": [["Cs", "2e", 0.202, 0.25, 0.1188], ["K", "2e", 0.7854, 0.25, 0.4745], ["Cr", "2e", 0.3811, 0.25, 0.7189], ["O", "2e", 0.2967, 0.25, 0.5187], ["O", "2e", 0.6849, 0.25, 0.7702], ["O", "4f", 0.2733, 0.0256, 0.7909]]}}, "values": {"formation_energy_eV_per_atom": -2.143, "energy_above_hull_meV_per_atom": 15, "cohesive_energy_eV_per_atom": 4.48, "band_gap_eV": 3.48, "gap_is_direct": false, "least_direct_gap_eV": 3.5, "density_g_per_cm3": 3.58, "volume_Å3_per_atom": 19.1, "magnetic_order": "none", "dimensions_of_bonding": 3, "is_polar": false, "nearest_neighbours_Å": {"Cr–O": 1.64, "K–O": 2.69, "Cs–O": 3.15}, "neighbours": {"Cs": "10 O at 3.15 to 3.35 Å", "K": "9 O (7 at 2.69 to 3.06 and 2 at 3.46 Å) and 4 Cr (1 at 3.32, 1 at 3.38 and 2 at 3.48 Å)", "Cr": "4 O (3 at 1.64 and 1 at 1.66 Å) [CrO₄ tetrahedron]", "O1": "1 Cr at 1.66 Å, 4 K (1 at 2.75, 1 at 2.78 and 2 at 3.06 Å) and 1 Cs at 3.22 Å", "O2": "1 Cr at 1.64 Å, 1 K at 2.69 Å and 3 Cs (2 at 3.15 and 1 at 3.35 Å)", "O3": "1 Cr at 1.64 Å, 2 K at 2.74 and 3.46 Å and 3 Cs (1 at 3.19, 1 at 3.30 and 1 at 3.33 Å)"}, "shortest_distances_of_other_pairs_Å": {"Cs–Cr": 3.73, "K–K": 3.75, "Cs–Cs": 3.88, "Cs–K": 3.91}, "lowest_mixture_of_other_formulas": [{"formula": "Cs2CrO4", "space_group": "Pnma", "share_of_atoms": 0.5, "formation_energy_eV_per_atom": -2.168, "structure_is_from": "the Materials Project"}, {"formula": "K2CrO4", "space_group": "Pnma", "share_of_atoms": 0.5, "formation_energy_eV_per_atom": -2.149, "structure_is_from": "the Materials Project"}], "energy_above_that_mixture_meV_per_atom": 15}, "notes_on_the_results": {"notes": ["No moments survive from a start with parallel spins.", "The band gap is indirect, from the zone-boundary point k = (0.5, 0, −0.5) to a point near k = (0.5, 0.4, −0.5). The least direct gap lies at the zone-boundary point k = (0.5, 0, 0). Here k is in the reciprocal axes of the conventional cell."]}, "run_times": {"relaxation_and_ground_state": ["The learned potential PET-OMat, first guess at the structure, which DFT may not use (14 atoms): 12 s on 4 vCPUs (AMD EPYC).", "r²SCAN single point, 2 runs (14 atoms): 18 s (36 k-points, spin-polarised) and 25 s (150 k-points) on 4 vCPUs (Intel Xeon).", "r²SCAN relaxation, 2 runs (14 atoms, 36 k-points): 8 s (2 steps) and 13 s (8 steps) on 16 vCPUs (Intel Xeon).", "r²SCAN single point with band energies (14 atoms, 36 k-points, bands at 101 k-points): 16 s on 16 vCPUs (Intel Xeon).", "r²SCAN single point with band energies (14 atoms, 36 k-points, bands at 30 k-points): 12 s on 4 vCPUs (Intel Xeon).", "Together these used 14 vCPU-minutes."]}}